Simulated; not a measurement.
{"formula": "C4H5CdN2O4P", "space_group": "P2_1/c", "property": "relaxed structure and formation energy", "method": {"name": "r²SCAN+rVV10", "program": "dft", "known_error": "On molecular and organic crystals with hydrogen in our tests, none with a Hubbard U, it put 14 formation energies 0.1 eV per atom below their measured enthalpies, and made volumes 5% too small, on average. Its competing phases and elements may have used any of our builds. Put on one zero, their energies agreed within 0.13 meV per atom in nine of ten, but about one magnetic run in fifty ended in another state."}, "notes": ["The hull is built from a list of measured and predicted phases of these elements, in the same method. Most of those were relaxed by a learned potential and then loosely by DFT, which in a few left the potential's cell as it was.", "The formation energy leaves out zero-point energy, which matters with so much hydrogen.", "An organic compound can lie far above the hull and still keep, since its bonds change only over high barriers.", "The groups are judged by their atoms' distances, and leave out bonds to metals.", "A label such as C1 counts that element's sites, in the structure's order.", "Our list of phases has no other structure of this formula, so none was compared.", "The gap in r²SCAN+rVV10 is typically 20 to 30% too narrow, by our tests."], "structure": {"cell": {"a": 12.379, "b": 5.455, "c": 10.721, "beta": 93.21}, "sites": [["Cd", "4e", 0.1088, 0.0939, 0.2197], ["C", "4e", 0.2689, 0.7308, 0.3799], ["C", "4e", 0.3669, 0.0276, 0.2842], ["C", "4e", 0.3656, 0.6388, 0.4352], ["C", "4e", 0.4611, 0.5608, 0.8439], ["P", "4e", 0.137, 0.6052, 0.4158], ["O", "4e", 0.0564, 0.7427, 0.3276], ["O", "4e", 0.1266, 0.6605, 0.5534], ["O", "4e", 0.1408, 0.1686, 0.8906], ["O", "4e", 0.2037, 0.118, 0.6065], ["N", "4e", 0.2718, 0.577, 0.8028], ["N", "4e", 0.4611, 0.7423, 0.418], ["H", "4e", 0.1724, 0.5481, 0.1026], ["H", "4e", 0.1849, 0.1837, 0.5219], ["H", "4e", 0.3666, 0.0223, 0.9948], ["H", "4e", 0.3656, 0.1831, 0.2213], ["H", "4e", 0.4615, 0.5278, 0.1679]], "relaxed_in": "r²SCAN+rVV10", "before_relaxation": {"source": "a measured one from the Crystallography Open Database", "space_group": "P2_1/c", "cell": {"a": 12.577, "b": 5.531, "c": 10.798, "beta": 94.32}, "sites": [["Cd", "4e", 0.1066, 0.0876, 0.2188], ["C", "4e", 0.2664, 0.7241, 0.3794], ["C", "4e", 0.3621, 0.0181, 0.2847], ["C", "4e", 0.3633, 0.6353, 0.4338], ["C", "4e", 0.4551, 0.5709, 0.843], ["P", "4e", 0.137, 0.5997, 0.4135], ["O", "4e", 0.0568, 0.7364, 0.3258], ["O", "4e", 0.1277, 0.65, 0.55], ["O", "4e", 0.1402, 0.1701, 0.8859], ["O", "4e", 0.1963, 0.1204, 0.6074], ["N", "4e", 0.2675, 0.5833, 0.8038], ["N", "4e", 0.4572, 0.7343, 0.4163], ["H", "4e", 0.173, 0.511, 0.11], ["H", "4e", 0.188, 0.16, 0.542], ["H", "4e", 0.3617, 0, 0.9847], ["H", "4e", 0.3647, 0.1499, 0.2316], ["H", "4e", 0.4811, 0.5075, 0.1692]]}}, "values": {"formation_energy_eV_per_atom": -0.732, "energy_above_hull_meV_per_atom": 209, "cohesive_energy_eV_per_atom": 4.75, "band_gap_eV": 2.82, "gap_is_direct": false, "least_direct_gap_eV": 2.85, "density_g_per_cm3": 2.65, "volume_Å3_per_atom": 10.63, "magnetic_order": "none", "covalent_groups_of_non_metals_per_formula_unit": {"C4H3N2O3P": 1, "H2O": 1}, "dimensions_of_bonding": 2, "is_polar": false, "nearest_neighbours_Å": {"O–H": 0.99, "C–H": 1.08, "C–N": 1.33, "P–O": 1.52, "Cd–O": 2.23}, "neighbours": {"Cd": "5 O at 2.23 to 2.35 Å and 1 N at 2.35 Å [CdO₅N octahedron, angles 75 to 100°]", "C1": "1 N at 1.34 Å, 1 C at 1.40 Å (N–C–C 119°) and 1 P at 1.83 Å", "C2, C3 and C4": "1 H at 1.08 to 1.09 Å, 1 N at 1.33 to 1.34 Å and 1 C at 1.39 to 1.40 Å (N–C–C 121 to 122°)", "P": "3 O (2 at 1.52 and 1 at 1.53 Å) and 1 C at 1.83 Å", "O1": "1 P at 1.53 Å and 2 Cd at 2.23 and 2.35 Å", "O2 and O3": "1 P at 1.52 Å and 1 Cd at 2.26 to 2.28 Å (P–O–Cd 131 to 135°)", "O4": "2 H at 0.99 Å (103° apart) and 1 Cd at 2.34 Å", "N1": "2 C at 1.33 and 1.34 Å (119° apart) and 1 Cd at 2.35 Å", "N2": "2 C at 1.33 and 1.34 Å (117° apart)", "H1": "1 O at 0.99 Å, facing 1 O at 1.76 Å (O–H···O 164°)", "H2": "1 O at 0.99 Å, facing 1 O at 1.69 Å (O–H···O 170°)", "H3, H4 and H5": "1 C at 1.08 to 1.09 Å"}, "shortest_distances_of_other_pairs_Å": {"Cd–Cd": 3.91}, "lowest_mixture_of_other_formulas": [{"formula": "(NH4)7(HPO4)2(PO4)", "space_group": "P2_1", "share_of_atoms": 0.306, "formation_energy_eV_per_atom": -1.047, "structure_is_from": "the Materials Project"}, {"formula": "Cd5(PO4)3(OH)", "space_group": "P6_3", "share_of_atoms": 0.259, "formation_energy_eV_per_atom": -2.005, "structure_is_by_analogy": true}, {"formula": "C", "share_of_atoms": 0.206}, {"formula": "C3H6N6", "space_group": "P2_1/c", "share_of_atoms": 0.147, "formation_energy_eV_per_atom": -0.23}, {"formula": "NH4PO2N2H4", "space_group": "P2_1/c", "share_of_atoms": 0.082, "formation_energy_eV_per_atom": -0.828, "structure_is_from": "the Materials Project"}], "energy_above_that_mixture_meV_per_atom": 209}, "measured": ["Measured at an unlisted temperature: a = 12.577 Å, b = 5.531 Å, c = 10.798 Å and β = 94.32° (Ma et al., Dalton Transactions, 2011; COD 7017606). The relaxed volume is 3.5% smaller. In the measured cell, the relaxed fractional coordinates put every atom but H within 0.10 Å of its measured place, and every H within 0.27 Å. A measured place of H is often rough, above all where it was found with X-rays, which hardly see H and put it too near the atom that it is bonded to.", "Measured: volume 11.02 Å³/atom (293 K, diffraction)."], "notes_on_the_results": {"notes": ["DFT reaches this structure both by itself and after a learned potential has taken the relaxation's first steps. No distortion of lower symmetry was looked for, except any that an order of spins or orbitals brings, so the crystal may be unstable against one.", "Through its 5 O and 1 N, Cd shares corners with 2 Cd (Cd–O–Cd 117°) and 4 P. Through its 3 O, P shares corners with 4 Cd. That count leaves out C.", "The strongest bonds, judged by their lengths, form layers, and the shortest contact between those is H–H at 2.31 Å. Between atoms other than H it is C–N at 3.19 Å.", "The formation energy is relative to hcp Cd, graphite, black P (measured enthalpies usually start from red P or else from white P, which lies higher), O₂ molecules, N₂ molecules and H₂ molecules.", "The relaxed crystal is itself among the listed phases, and the Materials Project or the COD lists a sample in its space group.", "No moments survive from a start with parallel spins.", "The band gap is indirect, from the zone-boundary point k = (0.5, 0, 0) to Γ. At their nearest, the two edges' k-points lie 0.25 Å⁻¹ apart. The least direct gap lies at the zone-boundary point k = (0.5, 0, 0). Here k is in the reciprocal axes of the conventional cell."]}, "run_times": {"relaxation_and_ground_state": ["The learned potential PET-MAD, first guess at the structure, which DFT may not use (68 atoms): 29 s on 4 vCPUs (AMD EPYC).", "r²SCAN+rVV10 single point, 2 runs (68 atoms, 16 k-points, spin-polarised): 19 to 20 s each on 16 vCPUs (AMD EPYC).", "r²SCAN+rVV10 relaxation, 4 runs (68 atoms): from 24 s (8 k-points, 6 steps) to 50 s (16 k-points, 12 steps) on 16 vCPUs (AMD EPYC), summing to 2.2 min.", "r²SCAN+rVV10 single point with band energies, 2 runs (68 atoms, 16 k-points): 21 s (bands at 11 k-points) and 31 s (bands at 46 k-points) on 16 vCPUs (AMD EPYC).", "Together these used 61 vCPU-minutes."]}}